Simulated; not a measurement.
{"formula": "CdSnF6", "space_group": "R-3", "property": "point defect", "of": {"defect": "Li on Cd's site"}, "method": {"name": "HSE06 supercell at one k-point, with the atoms held where r²SCAN left them after a search in PBEsol, and corrected for its size", "program": "VASP 6.6.1, with our DFT code for the band gap and the permittivities, and pydefect 0.10.1 for the correction", "known_error": "Only two deep acceptors' levels were checked, which were 0.06 and 0.13 eV deeper than measured; it binds localised holes less deeply than our study in r²SCAN, by up to 2 eV in the widest gaps."}, "notes": ["Charges from +3 to −1 were calculated, in a supercell of 48 atoms whose images lie 9.5 Å apart. There, at one mean-value k-point, away from Γ, VASP relaxed 15 defect structures with PBEsol, and then, with r²SCAN, the best at each charge that the defect held. A relaxation stops, often at its first step in the second functional, once it is predicted to gain under 4 meV more in the first or 8 meV in the second, and that gain is counted. One that runs out of steps may have up to 50 meV left. The size correction (after Kumagai and Oba) uses a static permittivity of 5.4 to 6.0 by axis.", "Only the nearest neighbours are listed, so longer bonds may be left out.", "The remaining notes are on the crystal's structure and ground state.", "The gap of a halide in r²SCAN is typically 25 to 35% too narrow, by our tests."], "caution": "Some of these results are doubtful; see the notes after them.", "values": {"host_band_gap_eV": 6.25, "stable_charges": [0, -1], "further_charges_may_be_stable": true, "transition_levels": [{"charges": "0/-1", "above_valence_band_eV": 0.76, "below_conduction_band_eV": 5.49}]}, "structure": {"cell": {"a": 5.287, "c": 14.849}, "sites": [["Cd", "3a", 0, 0, 0], ["Sn", "3b", 0, 0, 0.5], ["F", "18f", 0.0158, 0.3109, 0.5775]], "relaxed_in": "r²SCAN", "starting_structure": "a calculated one from the Materials Project"}, "ground_state": {"method": "r²SCAN", "program": "our DFT code", "energy_above_hull_meV_per_atom": 0, "magnetic_order": "none"}, "notes_on_the_results": {"notes": ["VASP then ran HSE06 on two of the defect's structures and on the perfect cell, with the atoms held. Those are the states that were stable in r²SCAN or might become so, and the hybrid hasn't tested any other charge. The valence-band top is the perfect cell's highest level, moved by r²SCAN's step from its k-point to the true top, and the gap of 6.3 eV is HSE06's by our DFT code. These values leave out spin–orbit coupling, which hardly changes the ground state's gap.", "As the Fermi level rises through the gap, the defect's charge goes from 0 to −1. (0/−1) lies 0.76 eV above the valence-band top and 5.49 eV below the conduction-band bottom. No positive state was found to be stable in the gap (but no starting structure put a second hole into the first one's distortion).", "Counting from the valence-band top, the study from r²SCAN's energies, in the same gap, has (0/−1) at 2.54 eV. That study's energy at a charge of 0 isn't plain r²SCAN's, whose self-interaction tends to spread a carrier. The trapped hole's energy is taken from its orbital, as calculated in the same structure without that carrier.", "At a charge of −1, it has 6 F at 2.07 to 2.11 Å, where Cd had 6 F at 2.23 Å. At a charge of 0, with one unpaired electron and 86% of the atoms' spin on one F, it has 6 F at 1.90 to 2.42 Å, where Cd had 6 F at 2.23 Å, and lies 0.3 Å off the site.", "With self-interaction taken out, the study in r²SCAN traps a hole 2.54 eV from the valence-band top, at a charge of 0. Methods can differ by half an eV or more on such a carrier, even on one structure.", "HSE06 often makes so wide a gap too narrow, by a few tenths of an eV or, in the widest, by over 2 eV, so levels may lie further from one edge or both than is given, and one just inside the true gap may be missed."]}, "run_times": {"this_property": ["Our DFT code, r²SCAN single point (8 atoms, 98 k-points): 4 s on 4 vCPUs (AMD EPYC 9R45).", "Our DFT code, HSE06 single point with band energies (8 atoms, 50 k-points, bands at 1 k-point): 19 s on 16 vCPUs (AMD EPYC).", "Our DFT code, r²SCAN single point with band energies (8 atoms, 196 k-points, bands at 4 k-points): 7 s on 4 vCPUs (Intel Xeon).", "Our DFT code, r²SCAN DFPT Γ-point phonons, permittivity and Born charges with their ground state (8 atoms, 98 k-points, further k-points of its own for the field's response): 18 s on 16 vCPUs (AMD EPYC).", "pydefect, finite-size charge corrections, 21 runs: 2 to 3 s each on 4 vCPUs (AMD EPYC), summing to 52 s.", "Its runs, timed or not, include those on the perfect crystal, and the semilocal search for the defect's structures."]}}